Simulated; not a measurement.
{"subject": "Diffusion of one Ni adatom on one layer of pseudomorphic Ni on Co(0001)", "series": ["Adatoms on one layer of pseudomorphic Ni on Co(0001), in which the adatom changes", "Ni adatoms on Co(0001), with a pseudomorphic cap beneath them, in which the cap changes"], "substrate": "The cell has Co₄₈Ni₁₆ and one adatom, in 10.06 × 10.06 Å at 60°, and is 22.0 Å high. It was cut from the hcp crystal (a = 2.516 Å in RPBE, and r²SCAN+rVV10's c/a of 1.626), with close-packed rows along x, and its lowest 32 atoms are held. The added element's arrangement is a chosen model, begun on the sites that continue the metal's own stacking, and wasn't compared with others, such as mixed, clustered or misfitted ones. In RPBE the slab's moments of over 0.3 μB are all parallel. The clean slab was relaxed in each semilocal method, also from one random shake, which found nothing lower by over 0.02 eV. No other reconstruction was tried, whatever the real face does.", "method": {"RPBE": "Plane-wave PAW in the DFT code, with a cutoff of 420 eV (the middle of a smooth one), 3 × 3 k-points centred on Γ, Gaussian smearing of 0.15 eV extrapolated to zero, and a dipole correction. Spin is collinear, with a free moment. Each site and saddle is converged to 0.03 eV/Å on DFT's own forces, and each saddle's DFT curvature along its path is negative or nearly zero, unless a doubt says otherwise. Forces had an SCF tolerance of 1e-6 eV an atom, which is looser than the default. Each energy had the default, and the program's search for lower electronic states. In a magnetic slab that search keeps the order of the slab's moments.", "r²SCAN+rVV10": "Converged in the same way at its own lattice constant (-2.1%), with a cutoff of 510 eV. Its points began at RPBE's, and it had no search of its own for other sites or paths.", "search": "The learned potential PET-OMat-S v1.0.0, corrected to this case's 12 RPBE points, proposed the structures. From 6 unlike places it found 2 sites and traced 2 paths between sites, and 4 exchanges with one surface atom, of which DFT followed the lowest if it came within about 0.6 eV of the hops. Every energy here is DFT's, but which sites a saddle joins, and the stability of each point in other directions, rest on that corrected potential. An exchange that DFT didn't follow can still end far below the adatom's lowest site.", "left_out": "The energies have no zero-point or thermal part, and no spin–orbit coupling. The cell is neutral, and the surface has no defects but those named."}, "known_errors": ["No measurement on a strained, capped, alloyed or partly covered metal was compared. Against 87 measured barriers on flat faces, mostly of metals, r²SCAN+rVV10's median error is 26% (0.08 eV), more often too high than too low, which misses our mark of 20%. Between cases that share an adatom or a substrate and differ by over 0.1 eV, it has the right order in 169 of 186 pairs, with a mean error of 47% of the mean difference. The measurements have errors too, and those of different laboratories sometimes differ severalfold. On the 67 that all three have, the median errors are 25% in r²SCAN+rVV10, 26% in PBEsol and 19% in RPBE.", "Against 26 measured adsorption energies of metal atoms, nearly all on metals, r²SCAN+rVV10's median error is 26% (0.53 eV; always guessing the measured median gives 15%), and it binds too strongly in 21. That misses our mark of 10%.", "A harder search from other starts, begun on another potential, was made for 24 random cases of this sort. It changed none of 31 barriers by over 0.03 eV, and 2 more had a value in only one of the searches. Rearranged structures are only met by chance, and it met one over 0.1 eV below the usual search's lowest in 1 of those cases. In one its lowest site was 1.6 eV (20%) higher.", "In 15 random cases on flat metals, two more layers with a finer k-mesh and more vacuum changed barriers by a mean of 0.01 eV (2% of their mean size) and at most 0.03 eV, and adsorption energies by a mean of 0.04 eV (1% or less of their mean size) and at most 0.14 eV. In 1 case the larger cell gave no barrier. In one more the two cells' lowest sites were unlike structures, 2.8 eV apart.", "In 11 random cases on flat metals, a wider cell changed barriers by a mean of 0.01 eV (3% of their mean size) and at most 0.07 eV, and adsorption energies by a mean of 0.04 eV (1% of their mean size) and at most 0.11 eV. In one more the two cells' lowest sites were unlike structures, 1.1 eV apart."], "meanings": "An adsorption energy is from the clean slab and the free atom, and is negative where the atom binds. A barrier for hopping is the highest saddle on the lowest route that was found from the adatom's lowest site to a copy of it, less that site's energy. A structure counts as rearranged, and not as a site, if an atom of the slab has left its place, or if the adatom lies over 2 Å below where it would touch the slab from above (by covalent radii).", "energies_eV": {"barrier for hopping, in the easiest direction": {"RPBE": 0.092, "r²SCAN+rVV10": 0.074}, "adsorption energy": {"RPBE": -3.023, "r²SCAN+rVV10": -3.445}}, "rates_per_second": {"about": "At 25, 100, 250 and 400 °C, for crossing one copy of that saddle from the site that its barrier counts from, by transition-state theory with no tunnelling or recrossing. Every method takes RPBE's prefactors, which treat the adatom alone, on a held slab, as a quantum harmonic oscillator. The prefactors haven't been checked against measurements, and an error of 0.1 eV in a barrier changes a rate 49-fold at 25 °C and 5.6-fold at 400 °C.", "hopping, in the easiest direction": {"prefactor": "2.2e12, 2.2e12, 2.2e12, 2.2e12 (from vibrations of 2.8, 2.8 and 6.2 THz at the site, and 3.6 and 6.2 THz across the saddle)", "RPBE": "6.1e10, 1.3e11, 2.8e11, 4.5e11", "r²SCAN+rVV10": "1.2e11, 2.2e11, 4.2e11, 6.1e11"}}, "routes_in_RPBE": {"barrier for hopping, in the easiest direction": "Routes of this height span the whole plane. On the corrected potential one of them has 2 moves, of 1.5 and 1.5 Å, and advances by (-1.3, 2.2) Å."}, "sites_and_saddles_in_RPBE": {"lowest site": {"place": "an hcp hollow (above an atom of the second layer)", "nearest_neighbours_A": "3 Ni at 2.34", "height_over_the_clean_slab's_outermost_atom_A": 1.82, "most_displaced_atom_of_the_slab": "Co, by 0.03 Å", "adatom's_Bader_charge_e": 0.04, "adatom's_Hirshfeld_moment_muB_along_the_top_layer's": 0.87, "change_in_the_work_function_eV": -0.36, "atoms_around_the_adatom_A": "Ni 0.00 0.00 0.00; Ni 0.00 1.47 -1.83; Ni -1.27 -0.73 -1.83; Ni 1.27 -0.73 -1.83; Ni -2.51 1.45 -1.80; Ni 2.51 1.45 -1.80; Ni 0.00 -2.90 -1.80; Co 0.00 0.00 -3.86"}, "saddle of the hop": {"energy_over_the_lowest_site_eV": 0.092, "place": "a bridge", "nearest_neighbours_A": "2 Ni at 2.29, 1 Ni at 2.71", "height_over_the_clean_slab's_outermost_atom_A": 1.82, "most_displaced_atom_of_the_slab": "Ni, by 0.09 Å", "adatom's_Bader_charge_e": 0.04, "adatom's_Hirshfeld_moment_muB_along_the_top_layer's": 0.85, "change_in_the_work_function_eV": -0.35, "adatom's_rough_share_of_the_motion_along_the_path": 0.97, "atoms_around_the_adatom_A": "Ni 0.00 0.00 0.00; Ni -1.30 0.05 -1.88; Ni 1.31 0.05 -1.88; Ni 0.00 -2.07 -1.76; Ni 0.00 2.17 -1.77; Ni -2.52 -2.13 -1.82; Ni 2.52 -2.13 -1.82; Ni -2.53 2.24 -1.82; Ni 2.53 2.24 -1.82; Co 0.00 0.79 -3.87"}, "other site 1": {"energy_over_the_lowest_site_eV": 0.033, "place": "an fcc hollow (above no atom of the second layer)", "nearest_neighbours_A": "3 Ni at 2.35", "height_over_the_clean_slab's_outermost_atom_A": 1.84, "most_displaced_atom_of_the_slab": "Ni, by 0.02 Å", "adatom's_Bader_charge_e": 0.04, "adatom's_Hirshfeld_moment_muB_along_the_top_layer's": 0.83, "change_in_the_work_function_eV": -0.36, "atoms_around_the_adatom_A": "Ni 0.00 0.00 0.00; Ni -1.26 0.73 -1.84; Ni 1.26 0.72 -1.84; Ni 0.00 -1.46 -1.84; Ni 0.00 2.89 -1.82; Ni -2.51 -1.45 -1.83; Ni 2.51 -1.45 -1.83; Co 0.00 1.45 -3.87; Co -1.26 -0.73 -3.87; Co 1.26 -0.73 -3.87"}}, "clean_surface": {"work_function_eV": {"RPBE": 4.66, "r²SCAN+rVV10": 4.77}, "top_layer's_d_band_centre_from_the_Fermi_level_eV": {"RPBE": {"Ni": -1.55}}, "largest_Hirshfeld_moment_of_an_atom_muB": {"RPBE": 1.78, "r²SCAN+rVV10": 1.88}}, "free_atom": {"moment_muB": {"RPBE": 2.0, "r²SCAN+rVV10": 2.0}}, "run_times": ["r²SCAN+rVV10 relaxation of a bulk metal in the DFT code (2 atoms): 14 s on 8 vCPUs (AMD EPYC).", "r²SCAN+rVV10 relaxation of a clean slab (64 atoms): 320 s on 16 vCPUs (AMD EPYC).", "RPBE relaxation of a bulk metal in the DFT code (2 atoms): 13 s on 8 vCPUs (AMD EPYC).", "RPBE relaxation of a clean slab, 2 runs (64 atoms): 30 to 186 s each on 16 vCPUs (AMD EPYC).", "search for sites and paths on the learned potential PET-OMat-S v1.0.0 (65 atoms): 138 s on 8 vCPUs (AMD EPYC).", "RPBE single points that steer the search in the DFT code, 3 runs (65 atoms): 93 to 460 s each on 16 vCPUs (Intel Xeon).", "search for sites and paths on the learned potential PET-OMat-S v1.0.0, corrected to the DFT points so far, 2 runs (65 atoms): 103 to 137 s each on 8 vCPUs (AMD EPYC, Intel Xeon).", "RPBE points that settle a minimum, and its search for lower states, in the DFT code, 2 runs (65 atoms): 402 to 789 s each on 16 vCPUs (Intel Xeon).", "RPBE points that settle a saddle, and its search for lower states, in the DFT code (65 atoms): 411 s on 16 vCPUs (Intel Xeon).", "RPBE single point of a clean slab, with the search for lower states, in the DFT code (64 atoms): 162 s on 16 vCPUs (AMD EPYC).", "RPBE states of a free atom in the DFT code (1 atoms): 18 s on 8 vCPUs (AMD EPYC).", "RPBE single points for the adatom's vibrations in the DFT code, 2 runs (65 atoms): 431 to 925 s each on 16 vCPUs (Intel Xeon, Intel Xeon 6975P-C).", "r²SCAN+rVV10 single point of a clean slab, with the search for lower states, in the DFT code (64 atoms): 309 s on 16 vCPUs (AMD EPYC).", "r²SCAN+rVV10 states of a free atom in the DFT code (1 atoms): 150 s on 8 vCPUs (AMD EPYC).", "r²SCAN+rVV10 points that settle a minimum, and its search for lower states, in the DFT code, 2 runs (65 atoms): 707 to 2,720 s each on 16 vCPUs (Intel Xeon).", "r²SCAN+rVV10 points that settle a saddle, and its search for lower states, in the DFT code (65 atoms): 880 s on 16 vCPUs (AMD EPYC)."]}